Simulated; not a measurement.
{"formula": "Zr2Co2Ir2ZnAl", "space_group": "P-4m2", "property": "altermagnetism and spin splitting", "method": {"name": "r²SCAN", "program": "dft", "known_error": "Its classing of a given order agreed with a second analysis for all 137 antiferromagnets in our tests, so it is as sure as the calculated order and structure."}, "notes": ["The values leave out spin–orbit coupling.", "The remaining notes are on the crystal's structure and ground state.", "r²SCAN puts the magnetic metals Cr, Fe and Co too low in energy beside many of their compounds, so one that has been made can seem unstable, most of all where that element is among its competing phases.", "r²SCAN can give a metal moments that are too large, or that the real one lacks, and can choose the wrong order."], "structure": {"cell": {"a": 4.392, "c": 6.231}, "sites": [["Zr", "1a", 0, 0, 0], ["Zr", "1c", 0.5, 0.5, 0.5], ["Co", "2g", 0, 0.5, 0.2513], ["Ir", "2g", 0, 0.5, 0.744], ["Zn", "1b", 0.5, 0.5, 0], ["Al", "1d", 0, 0, 0.5]], "relaxed_in": "r²SCAN", "starting_structure": "a calculated one from the Open Quantum Materials Database"}, "values": {"is_altermagnet": false, "largest_spin_moment_within_a_sphere_μB": 1.37, "best_other_order_less_best_altermagnet_meV_per_magnetic_atom": -6.0}, "ground_state": {"method": "r²SCAN", "program": "dft", "energy_above_hull_meV_per_atom": 53, "magnetic_order": "antiferromagnetic"}, "notes_on_the_results": {"notes": ["In the calculated order, spins are opposed in 3/4 of the Co–Co pairs at 4.39 Å and in half at 4.41 Å. The real crystal's pattern can be another.", "It isn't an altermagnet, since a translation takes one spin's atoms to the other's, which makes the two spins' bands the same at every k-point. Of the orders that were searched, the best altermagnet lies 6 meV per Co higher. That compares the best order of each sort on the structure and k-points of the search's rougher runs, and so leaves out what each gains by relaxing. The two oppose about the same shares of the near pairs of spins, so a list of orders by those shares may show them as one."]}}